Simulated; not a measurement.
{"material": "amorphous Hf₀.₆Si₀.₄O₂ on monolayer WSe₂", "family": "amorphous insulators on monolayer channels", "design": {"channel": "WSe2", "host": "Hf", "guest": "Si", "share": 0.4, "nitrogen": 0}, "what": "one cell of amorphous Hf₀.₆Si₀.₄O₂", "formula": "Hf21O70Si14", "method": "Quenched from the melt with the learned potential PET-MAD, which also gave the vibrations, and relaxed with its cell in r²SCAN (our DFT code). The gap with vibrations is from one snapshot, so its difference from the gap at rest is noisy. A gap is at Γ. It passes over one filled level for every 20 anions, and up to as many empty ones that are spread over fewer than ten atoms. The optical permittivity is from r²SCAN in VASP.", "check_against_measurements": {"summary": "This method failed its check, against 20 barriers for holes by photoemission on MoS₂ and WS₂ of one or more layers. A change of insulator was 1.31 eV off (root mean square), where 0.5 was allowed and predicting no change gives 1.28. The values were 1.0 eV off, and the worst, one each of TiO₂ and ZnO, 2.5 eV. Three changes of channel on silica were 0.95 eV off, against 0.57. Six conduction edges by internal photoemission were from 0.4 eV too low to 1.4 eV too high. These figures are from before hydrogen was tethered to the anions in the melt. The channel's gap, which the barrier for electrons subtracts, is unchecked, as are the density, the permittivity and the bonds.", "properties": {}}, "caveats": ["By our own rule, a cell is partly crystallised if its cations' strongest Bragg peak is over half a perfect crystal's. Glassy ones have 0.15 to 0.4 of it, and some lie between.", "The hybrid's gaps of these glasses can miss those of real films by about 2 eV either way. Silica's is 9.9 eV against a measured 8.9 (Afanas'ev and Stesmans, 2000)."], "quench_ps": 13.8, "partly_crystallised": false, "density_g_cm3": 6.042, "optical_permittivity_zz": 3.193, "gap_ev": {"r2scan": 5.042, "hse06": 6.182, "dielectric_dependent_pbe0": 7.584, "dielectric_dependent_pbe0_with_vibrations": 7.443}, "cations": {"Hf": {"anions_around": 6.143, "median_bond_angstrom": 2.113}, "Si": {"anions_around": 4.0, "median_bond_angstrom": 1.627}}, "largest_force_left_ev_angstrom": 0.032, "structure_from_learned_potential": {"lattice_angstrom": [[11.315, 0.0, 0.0], [0.0, 11.315, 0.0], [0.0, 0.0, 11.315]], "sites_fractional": [["Hf", 0.1609, 0.2907, 0.6243], ["O", 0.9059, 0.8597, 0.7208], ["Hf", 0.2777, 0.8157, 0.0347], ["Si", 0.0299, 0.3271, 0.8722], ["Hf", 0.748, 0.67, 0.4292], ["O", 0.3534, 0.183, 0.5301], ["O", 0.0964, 0.208, 0.9145], ["Si", 0.8526, 0.7639, 0.8137], ["Si", 0.1603, 0.9555, 0.3948], ["O", 0.6127, 0.6448, 0.5504], ["Si", 0.0334, 0.693, 0.1493], ["O", 0.5726, 0.3288, 0.1913], ["O", 0.5256, 0.1741, 0.6919], ["O", 0.714, 0.1463, 0.8062], ["O", 0.4886, 0.554, 0.2292], ["O", 0.0944, 0.2514, 0.1976], ["O", 0.6277, 0.7056, 0.0445], ["Hf", 0.3834, 0.0725, 0.1032], ["O", 0.1107, 0.6166, 0.2499], ["O", 0.2403, 0.9848, 0.0147], ["O", 0.3413, 0.6931, 0.1532], ["Hf", 0.1995, 0.2864, 0.0658], ["O", 0.6889, 0.7284, 0.2719], ["Hf", 0.6209, 0.59, 0.9004], ["Hf", 0.2958, 0.2035, 0.3611], ["O", 0.5413, 0.1301, 0.0524], ["Si", 0.4183, 0.9457, 0.3961], ["O", 0.4345, 0.8918, 0.1101], ["O", 0.2556, 0.4463, 0.0994], ["O", 0.7443, 0.3139, 0.624], ["O", 0.7721, 0.497, 0.9212], ["O", 0.0468, 0.0165, 0.4633], ["O", 0.9225, 0.6096, 0.1003], ["O", 0.9739, 0.3457, 0.586], ["Hf", 0.9533, 0.5032, 0.6801], ["O", 0.7135, 0.0006, 0.3569], ["O", 0.4704, 0.4598, 0.5214], ["Si", 0.3361, 0.4718, 0.4757], ["Hf", 0.7238, 0.3179, 0.8272], ["O", 0.7134, 0.1711, 0.2105], ["O", 0.0649, 0.6016, 0.5963], ["O", 0.3243, 0.2215, 0.1845], ["Hf", 0.5117, 0.7479, 0.1919], ["Hf", 0.8663, 0.4512, 0.0659], ["O", 0.5202, 0.9714, 0.4936], ["Hf", 0.5914, 0.785, 0.665], ["O", 0.1188, 0.1216, 0.6918], ["O", 0.4985, 0.6526, 0.7842], ["Hf", 0.0133, 0.9905, 0.6406], ["O", 0.2486, 0.663, 0.7426], ["O", 0.9196, 0.675, 0.4139], ["O", 0.9035, 0.127, 0.621], ["O", 0.4575, 0.8215, 0.3393], ["Si", 0.6636, 0.9721, 0.4843], ["Si", 0.774, 0.0377, 0.2344], ["O", 0.2893, 0.9485, 0.4604], ["O", 0.2737, 0.5939, 0.4186], ["O", 0.357, 0.7944, 0.888], ["O", 0.9541, 0.6549, 0.7974], ["O", 0.7126, 0.4887, 0.171], ["Si", 0.3734, 0.7264, 0.7642], ["O", 0.1391, 0.829, 0.3369], ["O", 0.7189, 0.2885, 0.0097], ["O", 0.8913, 0.3585, 0.2182], ["Si", 0.5706, 0.4711, 0.146], ["Hf", 0.0989, 0.7482, 0.7242], ["O", 0.8516, 0.2437, 0.4207], ["O", 0.3128, 0.1793, 0.9705], ["O", 0.9486, 0.7997, 0.1922], ["O", 0.8977, 0.3318, 0.8158], ["O", 0.736, 0.9443, 0.1357], ["Hf", 0.0187, 0.1718, 0.3269], ["O", 0.0932, 0.8225, 0.5665], ["Hf", 0.749, 0.3472, 0.3042], ["Hf", 0.7925, 0.7809, 0.1121], ["O", 0.418, 0.8009, 0.6518], ["Hf", 0.2203, 0.0775, 0.8418], ["O", 0.4135, 0.0569, 0.3015], ["Hf", 0.2874, 0.5453, 0.2338], ["O", 0.6106, 0.9443, 0.7379], ["O", 0.8493, 0.8032, 0.9488], ["O", 0.8052, 0.5475, 0.6107], ["Si", 0.863, 0.2512, 0.5675], ["O", 0.3499, 0.033, 0.7335], ["O", 0.248, 0.4295, 0.5758], ["Si", 0.6357, 0.0806, 0.708], ["O", 0.3253, 0.3902, 0.352], ["O", 0.1393, 0.2445, 0.4463], ["O", 0.7087, 0.8394, 0.5211], ["O", 0.9111, 0.062, 0.2446], ["O", 0.1227, 0.7313, 0.0452], ["O", 0.7188, 0.7145, 0.7841], ["O", 0.2967, 0.2457, 0.7399], ["Hf", 0.634, 0.4711, 0.5881], ["O", 0.1753, 0.0661, 0.3003], ["O", 0.5341, 0.4804, 0.01], ["Hf", 0.0923, 0.6875, 0.434], ["O", 0.6133, 0.4446, 0.7656], ["O", 0.6971, 0.0749, 0.5759], ["O", 0.7117, 0.4787, 0.4126], ["Si", 0.6308, 0.2237, 0.1016], ["O", 0.025, 0.3963, 0.9983], ["O", 0.125, 0.9153, 0.7857], ["Si", 0.3859, 0.156, 0.6692], ["O", 0.0992, 0.3977, 0.7686]]}, "structure_after_r2scan": {"lattice_angstrom": [[11.379, 0.403, -0.004], [0.403, 11.341, 0.086], [-0.004, 0.086, 11.219]], "sites_fractional": [["Hf", 0.1557, 0.2849, 0.6156], ["O", 0.9085, 0.8611, 0.7267], ["Hf", 0.2701, 0.8199, 0.0374], ["Si", 0.0286, 0.3196, 0.8744], ["Hf", 0.7531, 0.6651, 0.4372], ["O", 0.3272, 0.1828, 0.5258], ["O", 0.1105, 0.2072, 0.9216], ["Si", 0.8501, 0.7657, 0.8141], ["Si", 0.1604, 0.9624, 0.3933], ["O", 0.6038, 0.6476, 0.5497], ["Si", 0.0332, 0.6944, 0.1451], ["O", 0.5701, 0.3288, 0.1907], ["O", 0.5154, 0.1719, 0.6696], ["O", 0.6953, 0.1479, 0.8037], ["O", 0.4909, 0.551, 0.2297], ["O", 0.1241, 0.2704, 0.2049], ["O", 0.6312, 0.7046, 0.0471], ["Hf", 0.3916, 0.0651, 0.1019], ["O", 0.1141, 0.6199, 0.2479], ["O", 0.2355, 0.9909, 0.0235], ["O", 0.3382, 0.6962, 0.1574], ["Hf", 0.2162, 0.2935, 0.0584], ["O", 0.6905, 0.7242, 0.2737], ["Hf", 0.63, 0.595, 0.9002], ["Hf", 0.2809, 0.2089, 0.3459], ["O", 0.5494, 0.1192, 0.0649], ["Si", 0.4187, 0.9426, 0.3964], ["O", 0.4349, 0.8838, 0.106], ["O", 0.2658, 0.4522, 0.0927], ["O", 0.7419, 0.3185, 0.6268], ["O", 0.7825, 0.491, 0.9257], ["O", 0.0512, 0.0273, 0.4683], ["O", 0.9271, 0.6076, 0.1051], ["O", 0.9674, 0.3468, 0.5893], ["Hf", 0.9557, 0.5126, 0.6733], ["O", 0.7393, 0.9885, 0.3631], ["O", 0.4636, 0.4579, 0.5266], ["Si", 0.3292, 0.4689, 0.4787], ["Hf", 0.7254, 0.3124, 0.8309], ["O", 0.7136, 0.169, 0.2221], ["O", 0.0673, 0.6056, 0.5964], ["O", 0.3399, 0.2242, 0.1766], ["Hf", 0.5109, 0.7396, 0.1942], ["Hf", 0.8756, 0.4528, 0.0721], ["O", 0.5279, 0.9671, 0.4857], ["Hf", 0.5844, 0.789, 0.664], ["O", 0.1151, 0.1234, 0.6955], ["O", 0.5005, 0.6672, 0.7917], ["Hf", 0.0157, 0.9944, 0.6438], ["O", 0.2536, 0.665, 0.7426], ["O", 0.922, 0.6751, 0.4119], ["O", 0.8976, 0.1298, 0.6307], ["O", 0.4583, 0.8163, 0.3415], ["Si", 0.6721, 0.9653, 0.484], ["Si", 0.7884, 0.0363, 0.2386], ["O", 0.2898, 0.9478, 0.4594], ["O", 0.2691, 0.5954, 0.4203], ["O", 0.343, 0.8066, 0.8849], ["O", 0.9533, 0.6519, 0.7979], ["O", 0.7147, 0.4783, 0.1704], ["Si", 0.3692, 0.7351, 0.7636], ["O", 0.1374, 0.837, 0.3382], ["O", 0.7102, 0.2785, 0.0105], ["O", 0.8969, 0.3377, 0.2205], ["Si", 0.5728, 0.4683, 0.1425], ["Hf", 0.0958, 0.7473, 0.728], ["O", 0.852, 0.244, 0.4243], ["O", 0.3265, 0.1707, 0.9642], ["O", 0.9447, 0.8005, 0.1913], ["O", 0.8975, 0.2981, 0.8334], ["O", 0.7446, 0.9516, 0.1378], ["Hf", 0.0137, 0.1921, 0.3121], ["O", 0.0889, 0.8233, 0.5689], ["Hf", 0.7458, 0.3422, 0.3043], ["Hf", 0.7876, 0.7833, 0.1172], ["O", 0.4107, 0.8065, 0.6482], ["Hf", 0.2239, 0.0724, 0.843], ["O", 0.4077, 0.0527, 0.2992], ["Hf", 0.2895, 0.5458, 0.2313], ["O", 0.6037, 0.9457, 0.7369], ["O", 0.8422, 0.7993, 0.951], ["O", 0.8056, 0.5542, 0.5976], ["Si", 0.8628, 0.2552, 0.5713], ["O", 0.3518, 0.0299, 0.7289], ["O", 0.2388, 0.4246, 0.5737], ["Si", 0.6283, 0.0799, 0.703], ["O", 0.3237, 0.391, 0.3521], ["O", 0.1238, 0.2545, 0.4372], ["O", 0.7139, 0.8302, 0.5272], ["O", 0.9216, 0.0682, 0.24], ["O", 0.1198, 0.7346, 0.0404], ["O", 0.721, 0.7167, 0.7813], ["O", 0.2889, 0.2423, 0.7392], ["Hf", 0.6267, 0.4753, 0.5865], ["O", 0.1713, 0.0707, 0.2948], ["O", 0.5398, 0.4881, 0.0059], ["Hf", 0.093, 0.695, 0.4327], ["O", 0.6219, 0.456, 0.7682], ["O", 0.6988, 0.067, 0.5753], ["O", 0.7065, 0.4733, 0.4128], ["Si", 0.6299, 0.2168, 0.1068], ["O", 0.0296, 0.3956, 0.9974], ["O", 0.1259, 0.9134, 0.7865], ["Si", 0.3773, 0.153, 0.6623], ["O", 0.085, 0.3942, 0.7673]]}, "run_times": ["r²SCAN and HSE06 on the channel in our DFT code, 2 runs (3 to 12 atoms): 24 to 45 s each on 16 vCPUs (AMD EPYC, Intel Xeon).", "melt, quench and vibrations of the glass with PET-MAD, 6 runs (105 atoms): 1,187 to 1,259 s each on 4 vCPUs (Intel Xeon).", "r²SCAN relaxation of the glass in our DFT code, 6 runs (105 atoms): 178 to 429 s each on 16 vCPUs (AMD EPYC, Intel Xeon).", "levels of the glass in our DFT code, once with HSE06 and twice with dielectric-dependent PBE0, 6 runs (105 atoms): 356 to 573 s each on 16 vCPUs (AMD EPYC, Intel Xeon).", "melt and quench of the film with PET-MAD, 16 runs (138 atoms): 2,014 to 2,903 s each on 4 vCPUs (AMD EPYC).", "relaxation of the sheet on the film with PET-MAD and D3, 16 runs (174 atoms): 457 to 804 s each on 4 vCPUs (AMD EPYC).", "r²SCAN+rVV10 relaxation of the stack in our DFT code, 16 runs (174 atoms): 129 to 276 s each on 16 vCPUs (AMD EPYC, Intel Xeon)."]}